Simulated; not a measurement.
{"formula": "Sc4Ti2Si3C3", "space_group": "C2/c", "property": "Bader charges", "method": {"name": "r²SCAN, with Bader's analysis of the density", "program": "our DFT code", "known_error": "In our tests on over 100 crystals, our DFT code's and VASP's mean charges of an element differed by 0.01 e in the median, and by about 0.3 e at most, in perchlorates, where our DFT code's match a calculation with all the electrons."}, "notes": ["A Bader charge is not an oxidation state: in a salt it's usually smaller, and in an alloy it also counts how the atoms share the space.", "Our own script averages the atoms' charges, and gives any maximum of the density on a bond between two like atoms of a non-metal or metalloid to those atoms.", "Electrons between the atoms, as in an electride, count as an atom's unless the density has a maximum there."], "values": {"mean_charges_e": {"Sc": 1.65, "Ti": 1.59, "Si": -1.16, "C": -2.1}, "mean_basin_volumes_Å3": {"Sc": 10.5, "Ti": 9.2, "Si": 24.6, "C": 15.7}}, "structure": {"cell": {"a": 9.729, "b": 5.613, "c": 13.675, "beta": 104.05}, "sites": [["Sc", "8f", 0.1166, 0.0782, 0.0982], ["Sc", "8f", 0.2139, 0.0864, 0.4018], ["Ti", "8f", 0.0599, 0.4135, 0.9216], ["Si", "4e", 0, 0.8417, 0.25], ["Si", "8f", 0.1278, 0.4568, 0.2493], ["C", "4c", 0.25, 0.25, 0], ["C", "8f", 0.0789, 0.2633, 0.5001]], "relaxed_in": "r²SCAN", "starting_structure": "a calculated one from the Open Quantum Materials Database"}, "ground_state": {"method": "r²SCAN", "program": "our DFT code", "energy_above_hull_meV_per_atom": 83, "magnetic_order": "none"}, "run_times": {"this_property": ["Our DFT code, r²SCAN single point with Bader charges (24 atoms, 288 k-points): 34 s on 16 vCPUs (Intel Xeon)."]}}